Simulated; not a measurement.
{"formula": "Mg2NiRh", "space_group": "P4/mmm", "property": "electric field gradients and quadrupole couplings", "method": {"name": "r²SCAN", "program": "our DFT code", "known_error": "In our tests on 74 crystals, 83 quadrupole couplings of various elements lay typically 10% from the measured ones, and within 25% four times in five, though small ones can be far off."}, "notes": ["The gradients are for atoms at rest. Vzz is the tensor's principal value of largest size. A coupling is the size of eQVzz/h, for the isotope's tabulated quadrupole moment Q (Stone, IAEA, INDC(NDS)-0833, 2021).", "The gradient at Ni is less sure than the known error says. In our repeats of gradients over 0.3 × 10²¹ V/m² that passed our other checks, our DFT code's and VASP's sizes differed by over a quarter at 17 of 48 sites of Ni and 12 of 44 of Ir, against 4% of all others."], "caution": "Some of these results are doubtful; see the notes after them.", "values": {"sites": {"Mg": {"Vzz_1e21_V_per_m2": 0.15, "asymmetry": 0.0, "Vzz_axis": "along c", "isotope": "25Mg", "quadrupole_coupling_size_MHz": 0.724, "highest_NQR_line_MHz": 0.217}, "Ni": {"Vzz_1e21_V_per_m2": -2.27, "asymmetry": 0.0, "isotope": "61Ni", "quadrupole_coupling_size_MHz": 8.9, "highest_NQR_line_MHz": 4.45}, "Rh": {"Vzz_1e21_V_per_m2": 1.55, "asymmetry": 0.0}}}, "structure": {"cell": {"a": 3.077, "c": 6.018}, "sites": [["Mg", "2g", 0, 0, 0.2489], ["Ni", "1c", 0.5, 0.5, 0], ["Rh", "1d", 0.5, 0.5, 0.5]], "relaxed_in": "r²SCAN", "starting_structure": "a calculated one from the Alexandria database"}, "ground_state": {"method": "r²SCAN", "program": "our DFT code", "energy_above_hull_meV_per_atom": 41, "magnetic_order": "none"}, "notes_on_the_results": {"notes": ["At Ni and Rh, a coarser mesh of k-points may change the gradient by up to a quarter, or by 0.04 × 10²¹ V/m² where it is small.", "The remaining notes are on the crystal's structure and ground state.", "Another structure of this formula, one from the Materials Project in space group Fm-3m, lies 20 meV per atom below the crystal."]}, "run_times": {"this_property": ["Our DFT code, r²SCAN single point with electric field gradients (4 atoms, 16,848 k-points): 23 s on 16 vCPUs (Intel Xeon).", "Our DFT code, r²SCAN single point with electric field gradients (4 atoms, 6,760 k-points): 46 s on 4 vCPUs (Intel Xeon).", "Together these used 9.2 vCPU-minutes."]}}